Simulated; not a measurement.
{"formula": "GeO2", "space_group": "C2", "property": "effective masses", "method": {"name": "r²SCAN without spin–orbit coupling or phonons, as the bare bands' conductivity masses, averaged over each edge's carriers at 300 K", "program": "The DFT code and BoltzTraP2 26.3.1", "known_error": "We have no test on bands as narrow as its holes', whose masses depend strongly on the functional, and whose real carriers often hop as small polarons, while in our tests the electrons' masses of 12 semiconductors were 8% off HSE06's."}, "notes": ["A carrier's mass is the harmonic mean over directions.", "The distance to the next band is the least at one k-point, among the states within 0.1 eV of the edge.", "The remaining notes are on the crystal's structure and ground state.", "The gap in r²SCAN is typically 20 to 30% too narrow, by our tests."], "values": {"electron_mass_mₑ": 0.48, "electron_masses_by_direction_mₑ": {"at 6° from [101]": 0.44, "along b": 0.46, "at 10° from [10−1]": 0.56}, "electron_density_of_states_mass_mₑ": 0.48, "effective_density_of_conduction_states_at_300_K_per_cm3": 8.3e+18, "conduction_bottom_at": "Γ", "distance_to_the_next_conduction_band_eV": 2.54, "hole_mass_mₑ": 6.7, "hole_masses_by_direction_mₑ": {"at 5° from [101]": 3.2, "along b": 11, "at 9° from [10−1]": 23}, "hole_density_of_states_mass_mₑ": 15, "effective_density_of_valence_states_at_300_K_per_cm3": 1.5e+21, "valence_top_at": "Γ", "distance_to_the_next_valence_band_eV": 0.01}, "structure": {"cell": {"a": 7.479, "b": 8.606, "c": 7.035, "beta": 116.17}, "sites": [["Ge", "4c", 0.1035, 0, 0.3628], ["Ge", "4c", 0.2019, 0.6803, 0.2177], ["O", "2a", 0, 0.6043, 0], ["O", "2b", 0, 0.889, 0.5], ["O", "4c", 0.0788, 0.132, 0.8012], ["O", "4c", 0.188, 0.8836, 0.2187], ["O", "4c", 0.1976, 0.6047, 0.4466]], "relaxed_in": "r²SCAN", "starting_structure": "a calculated one from the Alexandria database"}, "ground_state": {"method": "r²SCAN", "program": "dft", "energy_above_hull_meV_per_atom": 130, "magnetic_order": "none"}, "notes_on_the_results": {"notes": ["The remaining notes are on the crystal's structure and ground state.", "The crystal lies 130 meV per atom above another structure of this formula, one from the Materials Project in space group P4_2/mnm."]}, "run_times": {"this_property": ["r²SCAN single point with band energies, 5 runs (12 atoms, 45 k-points): from 9 s (bands at 86 k-points) to 22 s (bands at 293 k-points) on 16 vCPUs (AMD EPYC), summing to 78 s.", "BoltzTraP2, band interpolation and Boltzmann transport (12 atoms, 5 bands, 501 irreducible k-points): 10 s on 4 vCPUs (AMD EPYC).", "Together these used 21 vCPU-minutes."]}}